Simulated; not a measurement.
{"formula": "TaHS", "space_group": "P-3m1", "property": "Bader charges", "method": {"name": "r²SCAN+rVV10, with Bader's analysis of the density", "program": "our DFT code", "known_error": "In our tests on over 100 crystals, our DFT code's and VASP's mean charges of an element differed by 0.01 e in the median, and by about 0.3 e at most, in perchlorates, where our DFT code's match a calculation with all the electrons."}, "notes": ["A Bader charge is not an oxidation state: in a salt it's usually smaller, and in an alloy it also counts how the atoms share the space.", "Our own script averages the atoms' charges, and gives any maximum of the density on a bond between two like atoms of a non-metal or metalloid to those atoms.", "Electrons between the atoms, as in an electride, count as an atom's unless the density has a maximum there.", "The values leave out spin–orbit coupling."], "caution": "The crystal's structure or ground state is in some doubt; see the notes after the results.", "structure": {"cell": {"a": 3.229, "c": 8.979}, "sites": [["Ta", "2d", "1/3", "2/3", 0.1467], ["H", "2c", 0, 0, 0.1014], ["S", "2d", "1/3", "2/3", 0.6752]], "relaxed_in": "r²SCAN+rVV10", "starting_structure": "a calculated one from the Alexandria database"}, "values": {"mean_charges_e": {"Ta": 1.44, "H": -0.59, "S": -0.85}, "mean_basin_volumes_Å3": {"Ta": 13.7, "H": 4.5, "S": 22.3}}, "ground_state": {"method": "r²SCAN+rVV10", "program": "our DFT code", "energy_above_hull_meV_per_atom": 0, "magnetic_order": "none"}, "notes_on_the_results": {"notes": ["The remaining notes are on the crystal's structure and ground state.", "The ground state's bands, in r²SCAN+rVV10, touch or overlap only slightly, and that functional can close a real gap."]}, "run_times": {"this_property": ["Our DFT code, r²SCAN+rVV10 single point with Bader charges (6 atoms, 1,125 k-points): 18 s on 4 vCPUs (Intel Xeon)."]}}